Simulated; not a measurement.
{"formula": "CaZrO3", "space_group": "Pnma", "property": "the thermal expansion, the Grüneisen parameter, and the volume and bulk modulus when warm", "method": {"name": "quasi-harmonic phonons, starting from the crystal as relaxed in r²SCAN", "program": "The DFT code; the learned potential PET-OMAD; the learned potential PET-MAD; the learned potential PET-OMat", "settings": {"functional": "PBEsol", "axes": false}, "run_in": "PBEsol", "by_quantity": ["bulk modulus: PBEsol, Reuss's bound at 300 K, on the crystal relaxed again in that", "Grüneisen parameter: PBEsol, quasi-harmonic to first order, at 300 K, on the crystal relaxed again in that", "heat capacity: PBEsol, quasi-harmonic to first order, at constant pressure, with the electrons' part, if any, at 300 K, on the crystal relaxed again in that", "linear thermal expansion: PBEsol, quasi-harmonic to first order, at 300 K, on the crystal relaxed again in that; a mean over directions", "mean linear thermal expansion: PBEsol, quasi-harmonic to first order, on the crystal relaxed again in that; a mean over directions"], "in_general": "Phonons at a few wavevectors are calculated with the crystal pulled and pushed, after relaxing it in the chosen functional. Grüneisen's relation gives the expansion, at the volume of 0 K. Further anharmonicity and magnetic disorder are left out. For 50 simple crystals at 300 K, PBEsol and r²SCAN were typically 5–10% off measurement, and one time in ten a quarter off (Adachi, 2009; Corruccini and Gniewek, 1961; others). The DFT code gives the forces and stresses. Our own scripts take the compliance and the phonons by finite differences, and sum over the modes. Learned potentials, on structures that they relaxed, usually guide the choice of wavevectors and swelling.", "caveats": ["Learned potentials only chose its wavevectors and screened its stability.", "This first-order formula was chosen here over the full quasi-harmonic one because it matched measured expansions better, and this crystal may have been among those compared."]}, "caution": "Some of these results are doubtful; see the notes after them.", "structure": {"cell": {"a": 5.771, "b": 8.013, "c": 5.579}, "sites": [["Ca", "4c", 0.0516, 0.25, 0.4862], ["Zr", "4a", 0, 0, 0], ["O", "4c", 0.4583, 0.25, 0.6078], ["O", "8d", 0.2002, 0.5573, 0.6975]], "relaxed_in": "r²SCAN", "starting_structure": "a measured one from the Crystallography Open Database"}, "values": {"mean_linear_thermal_expansion_at_300_K_by_PBEsol_in_10⁻⁶/K": 9.0, "mean_linear_thermal_expansion_from_300_to_1000_K_by_PBEsol_in_10⁻⁶/K": 10.3, "mean_Grüneisen_parameter_at_300_K_by_PBEsol": 1.61, "thermal_pressure_coefficient_at_300_K_by_PBEsol_in_MPa/K": 4.22, "Reuss_bulk_modulus_at_300_K_by_PBEsol_in_GPa": "153.6 (and 159.9 at 0 K without vibrations)", "heat_capacity_at_constant_pressure_at_300_K_by_PBEsol_in_J/(K·mol_of_atoms)": 20.5, "volume_at_300_K_with_vibrations_by_PBEsol_in_Å³_per_atom": "12.87 (and 12.71 without them)", "mean_linear_thermal_expansion_at_300_K_in_the_full_quasi-harmonic_approximation_by_PBEsol_in_10⁻⁶/K": 9.4, "share_of_the_positive_part_of_the_expansion_at_300_K_that_modes_with_a_negative_Grüneisen_parameter_cancel_by_PBEsol_in_%": 0}, "notes_on_the_results": {"notes": ["Thermal expansion, quasi-harmonic to first order, in the DFT code with PBEsol, after relaxing the crystal again in that method, to 12.71 Å³ per atom. The phonons are frozen waves at one special wavevector, in a supercell of 40 atoms, with the crystal pulled and pushed by up to 0.8%. The wavevectors were chosen by the learned potentials PET-OMAD and PET-MAD, which give 8.1 and 8.0 × 10⁻⁶/K for the mean coefficient, on structures that the potentials relaxed and DFT didn't. In our tests such a set typically missed a denser one's mean coefficient by 1%, and one time in ten by 4%.", "At 300 K the mean linear coefficient is 9.0 × 10⁻⁶/K. The mean coefficient is 4.0 at 100 K, 7.5 at 200 K, 9.8 at 400 K, 10.1 at 500 K, 10.5 at 700 K, 10.7 at 1000 K and 10.8 at 1300 K, and averages 10.3 from 300 to 1000 K. The modes and the stiffness are kept as at 0 K, so a real crystal's coefficient usually rises further when hot.", "At 300 K the coefficient is the mean Grüneisen parameter, 1.61, times the heat capacity, 2.63 J/(K cm³), over three times the bulk modulus, 156.1 GPa by Reuss's bound, all at the volume that zero-point motion gives at 0 K. The first two multiply to the thermal pressure coefficient, by which the pressure rises at fixed volume: 4.22 MPa/K. The full quasi-harmonic approximation, which lets the crystal soften as it swells and here, as a simplification, takes each frequency as a straight line in the strain, gives 9.4 × 10⁻⁶/K, and in insulators tends to overshoot.", "The lowest third of the modes, at 142 cm⁻¹ on average and with 40% of their kinetic energy on Zr, have a Grüneisen parameter of 1.68, and add 3.7 × 10⁻⁶/K to the mean coefficient. For the middle third (288 cm⁻¹, 70% on O) those are 1.71 and 3.3, and for the highest (508 cm⁻¹, 85% on O) 1.36 and 2.0. In our test, a finer set of wavevectors typically moved such a parameter by under 0.1, but by up to 0.4, and a frequency by up to 6%. No mode at these wavevectors has a negative Grüneisen parameter.", "Zero-point motion changes the static crystal's volume by +0.71%, and warming to 300 K by a further +0.48%, which makes 12.87 Å³ per atom. That takes the bulk modulus from the static crystal's 159.9 GPa to 153.6. The heat capacity at 300 K is 20.3 J/(K·mol of atoms) at constant volume, and 20.5 at constant pressure.", "The calculated modes' frequencies follow, in cm⁻¹ at the volume of 0 K, with each one's Grüneisen parameter under an even pressure in brackets. At q = (1/2, 0, 1/2): 2 × 58 (3.40), 2 × 96 (0.70), 2 × 121 (0.73), 2 × 125 (1.31), 2 × 144 (1.00), 2 × 146 (2.53), 2 × 150 (2.42), 2 × 184 (1.56), 2 × 193 (1.43), 2 × 198 (1.70), 2 × 226 (0.83), 2 × 237 (1.38), 2 × 240 (0.20), 2 × 250 (1.66), 2 × 267 (2.45), 2 × 295 (2.65), 2 × 300 (1.84), 2 × 343 (2.24), 2 × 356 (1.90), 2 × 368 (2.13), 2 × 386 (0.94), 2 × 388 (0.89), 2 × 447 (2.04), 2 × 455 (1.19), 2 × 463 (1.33), 2 × 475 (1.85), 2 × 493 (1.34), 2 × 532 (1.79), 2 × 707 (1.06), 2 × 728 (1.07). Here q is in the reciprocal axes of the conventional cell.", "In DFT the crystal is stable at the wavevectors that were calculated, near the volume that zero-point motion gives it, and hasn't been tested elsewhere. It is stable throughout the zone in the learned potentials PET-OMAD, PET-MAD and PET-OMat, on structures that the potentials relaxed and DFT didn't. Left out are defects, melting and other changes of phase, and any anharmonicity beyond the modes' shift with strain."], "on_the_method": {"caveats": ["The wavevectors were chosen by the learned potentials PET-OMAD and PET-MAD, which give 8.1 and 8.0 × 10⁻⁶/K for the mean coefficient, on structures that the potentials relaxed and DFT didn't. In our tests such a set typically missed a denser one's mean coefficient by 1%, and one time in ten by 4%.", "For the middle third (288 cm⁻¹, 70% on O) those are 1.71 and 3.3, and for the highest (508 cm⁻¹, 85% on O) 1.36 and 2.0. In our test, a finer set of wavevectors typically moved such a parameter by under 0.1, but by up to 0.4, and a frequency by up to 6%."]}}, "run_times": {"this_calculation": ["PBEsol single point, 46 runs: from 7 s (20 atoms, 96 k-points) to 46 s (40 atoms, 16 k-points) on 4 vCPUs (AMD EPYC), summing to 14 min.", "PBEsol relaxation (20 atoms, 36 k-points, 6 steps): 18 s on 4 vCPUs (AMD EPYC).", "The learned potential PET-OMAD, relaxation, and quasi-harmonic phonons in supercells (20-atom unit cell): 74 s on 4 vCPUs (Intel Xeon).", "The learned potential PET-MAD, relaxation, and quasi-harmonic phonons in supercells (20-atom unit cell): 1.8 min on 4 vCPUs (Intel Xeon).", "The learned potential PET-OMat, relaxation, and quasi-harmonic phonons in supercells (20-atom unit cell): 75 s on 4 vCPUs (Intel Xeon).", "Together these used 76 vCPU-minutes."]}}